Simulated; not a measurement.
{"formula": "GdY7O12", "space_group": "I2_12_12_1", "property": "piezoelectric response", "method": {"name": "r²SCAN, from the Berry phases and stresses of strained cells, the Born charges and the vibrations at Γ, at 0 K, with those charges from Berry phases, and with the electronic permittivity in HSE06, in its magnetic order", "program": "dft", "known_error": "In our tests of r²SCAN on three crystals like wurtzite, d₃₃ was 2 to 20% from the measured one, and a soft crystal's coefficients, or those whose electrons' and atoms' parts largely cancel, can be much further off; none of those tests was on a magnet."}, "notes": ["Perturbation theory here doesn't take r²SCAN with spin, so the electronic permittivity, on which k² and g rest in part, is HSE06's. In our tests HSE06's electronic permittivity was 5% below the measured one in MnO, and 7 to 25% below PBEsol+U's in four oxides.", "The coefficients are the independent ones of one domain, in Voigt's notation, with x along a and y in the plane of a and b. e is for a held strain, and d for a free crystal.", "The remaining notes are on the crystal's structure and ground state.", "The gap in r²SCAN is typically 20 to 30% too narrow, by our tests.", "r²SCAN can choose the wrong magnetic order, or give one to a crystal that really has none."], "caution": "Some of these results are doubtful; see the notes after them.", "structure": {"cell": {"a": 10.63, "b": 10.633, "c": 10.639}, "sites": [["Gd", "4c", 0, 0.25, 0.2181], ["Y", "4a", 0.2832, 0, 0.25], ["Y", "4a", 0.7816, 0, 0.25], ["Y", "4b", 0.25, 0.2167, 0], ["Y", "4b", 0.25, 0.7176, 0], ["Y", "4c", 0, 0.25, 0.7174], ["Y", "8d", 0.0007, 0.4998, 0.9988], ["O", "8d", 0.0982, 0.1408, 0.8698], ["O", "8d", 0.0996, 0.3608, 0.3718], ["O", "8d", 0.1297, 0.4012, 0.6414], ["O", "8d", 0.1307, 0.0963, 0.139], ["O", "8d", 0.1404, 0.13, 0.5985], ["O", "8d", 0.1423, 0.3706, 0.0979]], "relaxed_in": "r²SCAN", "starting_structure": "a guess, made by putting other elements into another crystal's structure, and relaxing or resizing it with learned potentials"}, "values": {"largest_longitudinal_e_C_per_m2": 0.0, "largest_longitudinal_d_pC_per_N": 0.0, "largest_shear_d_pC_per_N": 0.1, "size_of_hydrostatic_d_pC_per_N": 0.0, "largest_longitudinal_g_mV_m_per_N": 0.2, "largest_thickness_coupling_k2_percent": 0.0, "largest_shear_thickness_coupling_k2_percent": 0.0, "largest_clamped_film_e31f_C_per_m2": 0.01, "largest_harvesting_figure_GPa": 0.0, "e_C_per_m2": {"e14": 0.0, "e25": 0.0, "e36": 0.01}, "d_pC_per_N": {"d14": 0.0, "d25": 0.1, "d36": 0.1}, "elastic_constants_GPa": {"C11": 220, "C12": 112, "C13": 112, "C22": 220, "C23": 112, "C33": 222, "C44": 73.0, "C55": 73.6, "C66": 73.6}}, "ground_state": {"method": "r²SCAN", "program": "dft", "energy_above_hull_meV_per_atom": 1, "magnetic_order": "ferromagnetic", "kind_of_order_is_decided_in_this_method": false}, "notes_on_the_results": {"notes": ["The longitudinal e is largest in size along (x, y, z) = (0.58, 0.58, 0.58), at 0.00 C/m². Of that, −0.01 comes from the electrons with the atoms held, and +0.01 from the atoms' shifts.", "A plate's most nearly longitudinal thickness vibration has a coupling k² of under 0.1%, however the plate is cut. A shear thickness vibration's k² is under 0.1% in any cut.", "In a film that its substrate holds in the plane, the transverse coefficient e₃₁,f, which is the charge on its faces for a stretch in the plane, is up to 0.01 C/m² in size, with the film's normal along c. The harvesting figure e₃₁,f²/ε is under 0.1 GPa.", "In size, the largest longitudinal d is 0.0 pC/N, along (x, y, z) = (0.58, 0.58, 0.58). The largest voltage coefficient g of a plate with electrodes on its faces, which is d over the free crystal's permittivity, both along its normal, is 0.2 mV m/N, along (x, y, z) = (0.58, 0.58, 0.58). The largest shear coefficient of any cut is 0.1 pC/N in size, with the field along c, and the shear in the plane normal to the field. The crystal isn't polar, so an equal pressure on all sides gives no polarisation.", "No total e here reaches 0.1 C/m², and two programs' values can differ by 0.02 C/m², so e and the figures that follow from it are rough.", "For comparison, the crystal was relaxed again and calculated wholly in PBEsol. Its volume there is 1.9% smaller. That gives a largest longitudinal e of 0.00 C/m² and d of 0.0 pC/N. That relaxation, and any run in PBEsol with phonons or Berry phases, count in this record's times, but not in its values.", "The remaining notes are on the crystal's structure and ground state.", "The magnetic order is undecided, since the lowest states are too close to rank with confidence.", "The gap depends on the order: in r²SCAN and on the same k-points, another state, with opposed spins and no net moment, has a gap that is 0.08 eV wider."]}, "run_times": {"this_property": ["r²SCAN finite-difference Γ-point phonons with their ground state (40 atoms, 3×3×3 k-mesh, spin-polarised): 41 min on 16 vCPUs (AMD EPYC).", "r²SCAN single point with Berry-phase polarisation, 68 runs (40 atoms, 3×3×3 k-mesh, spin-polarised): 4.0 to 8.1 min each on 16 vCPUs (AMD EPYC), summing to 5.9 h.", "HSE06 single point (40 atoms, 4 k-points, spin-polarised): 69 s on 16 vCPUs (AMD EPYC).", "HSE06 DFPT permittivity and Born charges with their ground state (40 atoms, 4 k-points, spin-polarised): 20 min on 32 vCPUs (AMD EPYC).", "PBEsol single point (40 atoms, 3×3×3 k-mesh, spin-polarised): 86 s on 4 vCPUs (AMD EPYC).", "PBEsol single point (40 atoms, 72 k-points, spin-polarised): 55 s on 16 vCPUs (AMD EPYC).", "PBEsol relaxation (40 atoms, 3×3×3 k-mesh, spin-polarised, 6 steps): 43 s on 16 vCPUs (AMD EPYC).", "PBEsol single point with band energies, 2 runs (40 atoms, 72 k-points, spin-polarised): 66 s (bands at 15 k-points) and 1.7 min (bands at 37 k-points) on 16 vCPUs (AMD EPYC).", "PBEsol DFPT Γ-point phonons, permittivity and Born charges with their ground state (40 atoms, 3×3×3 k-mesh, spin-polarised): 74 min on 16 vCPUs (AMD EPYC).", "PBEsol single point with Berry-phase polarisation (40 atoms, 3×3×3 k-mesh, spin-polarised): 11 min on 4 vCPUs (AMD EPYC).", "PBEsol single point with Berry-phase polarisation, 6 runs (40 atoms, 3×3×3 k-mesh, spin-polarised): 3.4 to 4.8 min each on 16 vCPUs (AMD EPYC), summing to 24 min.", "Together these used 144 vCPU-hours."]}}